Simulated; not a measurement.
{"material": "amorphous SiO₂/largely crystalline HfO₂ with an oxide layer of Li", "family": "dipole layers between amorphous silica and largely crystalline hafnia", "design": {"dopant": "Li", "codopant": null, "share": 50}, "added_cations_1e14_per_cm2": {"Li": 7.26}, "method": "Learned potentials made this structure. NEP89 quenched the two films, and PET-MAD relaxed them, and then, with every mass set to 25 u, melted the middle of the stack at 5000 K, held it at 3200 K for 4.5 ps, cooled it to 1400 K in 9 ps and then to 100 K, and relaxed it. r²SCAN at 500 eV (PAW, Γ point, dipole correction) then relaxed it for up to 12 steps, towards 0.12 eV/Å. Atoms tagged 0 stayed where the potentials put them, and those tagged 2 moved as one body. The undoped stacks' and crystalline oxides' values were calculated beforehand in the DFT code, with the same PAW files. A threshold shift is the vacuum step of a blank, which is the same stack with a layer of HfO₂, less this stack's.", "check_against_measurements": "This method missed its check: for six elements, differences between mean shifts were 0.32 V off, where 0.25 was allowed and predicting no change gives 0.44. That supports a large change's direction, and not its size. The other quantities are unchecked. No measured shift was compared for Li.", "limits": "There is no silicon channel, gate metal or fixed charge, and the layer was put at the interface by hand. The potentials have no explicit long-range electrostatics. PET-MAD's energies favour large dipoles more than r²SCAN's do, so it probably exaggerates differences between layers. The slab's free faces can set its gap. The melt's height is fixed by an assumed volume for each oxide, which the added thickness mostly repeats.", "note": "This is one small glass. Its step scatters from glass to glass by 0.6 to 1.2 V, depending on the layer, so only the mean of many is a prediction. A state's shares are as the DFT code divides it among the atoms, and another division would give other shares.", "zero_of_the_shifts": "The blank only adds HfO₂ to HfO₂, which should shift nothing, yet its vacuum step lies 0.26 ± 0.05 V from that of the stack with no layer, for an unknown cause. So the zero of these shifts is unsure by about that much, and those from the blank were mostly more negative than the measured ones.", "threshold_shift_of_all_cells_V": {"mean": -0.852, "standard_error": 0.079, "cells": 126, "mean_from_the_stack_with_no_layer": -0.586}, "r2SCAN": {"vacuum_step_hafnia_less_silica_eV": 0.085, "slab_gap_eV": 4.109, "highest_filled_state_shares": {"O": 0.95, "Si": 0.0, "Hf": 0.05, "Li": 0.0}, "lowest_empty_state_shares": {"O": 0.69, "Si": 0.2, "Hf": 0.05, "Li": 0.07}, "threshold_shift_V": -2.084, "largest_force_left_eV_per_angstrom": 0.062, "dopants": {"Li": {"effective_coordination_number": 3.02, "oxygen_bond_angstrom": 1.95, "share_of_its_oxygens_on_Si": 0.5, "share_of_its_oxygens_on_Hf": 0.65}}, "Si_O_Si_bridges": 42, "oxygens_on_one_Si": 12, "O_O_bonds": 0}, "HSE06_on_that_structure": {"vacuum_step_hafnia_less_silica_eV": -0.003, "slab_gap_eV": 5.14}, "structure_from_the_learned_potentials": {"cell_angstrom": [10.5, 10.5, 27.0], "elements": "O O O O Si O O Si O O O Si O O Si O O Si O O O O O O O O O O Si O Si O Si O O Si O Si O O O O Si O Si O O Si O O Si Si Si O O Si O O O O O Si Si O Si Si O Si Si Si O O O O O O O O O O O Hf Hf O Hf Hf O O O O O O O O O O O O O Hf O Hf O Hf O O O Hf O O O O Hf O O O O O Hf O Hf O Hf Hf Hf Hf Hf Hf Hf Hf O O O Hf Hf O O Hf O O O Hf O Hf Li Li Li Li O O O Li Li O Li Li", "tags": "101111010100111100110011010010011000100010010101010101110000000101001001112111112221212111222121222222121211122211112212112111112122122222221112111111111111", "positions_angstrom": [[1.263, 2.042, 9.722], [8.316, 8.392, 5.37], [5.373, 6.93, 12.918], [10.391, 2.231, 12.054], [0.347, 2.993, 10.7], [7.84, 7.062, 11.908], [6.318, 6.711, 5.191], [6.178, 3.631, 13.916], [1.421, 1.264, 5.445], [5.358, 1.205, 10.478], [6.534, 1.057, 5.87], [5.37, 5.598, 5.883], [3.592, 2.752, 11.574], [5.333, 8.986, 10.069], [10.251, 0.712, 12.718], [1.457, 4.054, 11.255], [9.181, 1.003, 5.511], [1.27, 0.757, 8.742], [9.472, 10.46, 11.515], [6.836, 4.837, 13.013], [0.269, 9.429, 5.646], [5.67, 9.144, 5.678], [10.36, 8.01, 11.272], [3.311, 7.569, 8.899], [2.613, 5.385, 7.486], [3.206, 8.197, 11.576], [7.86, 4.992, 8.047], [8.038, 2.604, 7.228], [3.664, 8.56, 10.109], [3.978, 0.631, 5.646], [2.709, 4.539, 6.102], [9.242, 6.088, 10.056], [9.972, 9.357, 10.491], [3.137, 3.019, 6.399], [5.168, 0.045, 7.943], [8.206, 8.943, 8.27], [3.292, 10.138, 9.785], [0.126, 0.5, 6.029], [1.202, 4.577, 5.51], [2.591, 0.856, 7.815], [9.428, 2.258, 16.09], [9.595, 8.329, 7.692], [6.825, 8.054, 5.952], [4.146, 5.205, 9.605], [2.78, 1.459, 6.314], [5.81, 2.385, 12.9], [8.992, 4.563, 5.708], [9.43, 6.694, 11.555], [10.44, 6.802, 5.717], [3.302, 5.185, 12.677], [10.389, 5.257, 6.19], [2.601, 3.773, 12.429], [3.793, 6.082, 8.327], [1.145, 10.429, 13.086], [9.645, 3.622, 9.812], [4.72, 1.624, 11.98], [3.939, 5.173, 5.214], [8.042, 10.459, 7.705], [7.034, 8.044, 7.581], [0.086, 0.824, 7.641], [4.993, 6.322, 7.284], [9.786, 8.22, 6.076], [7.77, 4.099, 6.698], [8.443, 8.996, 9.847], [9.235, 4.966, 8.917], [4.876, 0.004, 9.517], [6.305, 4.276, 6.039], [5.329, 0.082, 6.32], [6.905, 6.465, 13.16], [7.97, 1.132, 6.593], [10.423, 5.112, 7.825], [0.692, 9.934, 9.59], [9.566, 5.368, 15.652], [9.619, 3.644, 18.2], [5.606, 7.178, 21.754], [4.407, 6.992, 18.285], [4.219, 3.778, 18.011], [0.086, 7.767, 15.698], [6.612, 3.473, 17.487], [6.537, 8.328, 16.999], [8.369, 1.926, 19.992], [1.649, 8.923, 21.381], [4.235, 0.175, 20.282], [4.1, 0.315, 12.66], [9.483, 3.676, 20.281], [5.514, 5.363, 17.636], [5.647, 5.421, 19.799], [10.106, 5.916, 12.776], [4.391, 0.005, 18.036], [6.887, 0.818, 17.013], [8.048, 7.172, 21.807], [2.797, 0.174, 21.805], [3.12, 5.425, 19.993], [7.421, 5.77, 17.116], [0.356, 7.176, 21.753], [2.281, 5.386, 15.321], [5.606, 3.674, 21.756], [0.399, 8.922, 19.796], [2.797, 3.674, 21.809], [1.648, 5.424, 21.381], [8.048, 0.174, 21.805], [6.901, 8.923, 21.382], [0.987, 0.248, 16.648], [1.649, 1.922, 21.381], [4.031, 1.782, 16.05], [0.397, 5.425, 19.795], [9.544, 0.119, 18.263], [0.154, 1.887, 17.569], [2.056, 7.464, 13.753], [3.12, 1.925, 19.992], [8.371, 8.923, 19.992], [8.368, 5.425, 19.991], [0.604, 6.258, 14.554], [8.814, 9.34, 16.263], [9.281, 0.843, 13.948], [9.474, 7.52, 18.109], [8.048, 3.676, 21.808], [5.647, 1.916, 19.799], [2.832, 9.333, 13.234], [0.396, 1.915, 19.797], [2.992, 3.414, 15.61], [4.845, 4.179, 14.711], [6.9, 1.922, 21.383], [4.372, 8.443, 16.928], [3.827, 6.477, 14.269], [0.455, 8.913, 17.483], [8.376, 3.949, 16.636], [8.496, 7.243, 16.226], [4.234, 3.675, 20.285], [5.292, 1.88, 17.602], [2.797, 7.174, 21.806], [5.648, 8.922, 19.798], [1.63, 3.122, 17.028], [9.485, 0.175, 20.28], [6.9, 5.424, 21.383], [3.12, 8.924, 19.992], [0.357, 3.676, 21.751], [4.235, 7.176, 20.282], [5.607, 0.175, 21.754], [0.356, 0.174, 21.753], [7.591, 7.046, 14.466], [7.643, 9.72, 17.803], [2.374, 8.527, 17.277], [9.485, 7.175, 20.28], [4.387, 5.893, 11.352], [2.852, 0.401, 16.851], [9.22, 2.702, 14.145], [7.918, 1.194, 15.35], [7.398, 3.147, 14.858], [2.159, 3.058, 13.809], [4.778, 6.473, 16.009], [1.206, 4.766, 18.17], [10.105, 10.406, 15.276], [3.938, 8.71, 14.861], [6.911, 8.481, 11.02], [3.192, 3.646, 9.827]]}, "structure_after_r2SCAN": {"cell_angstrom": [10.5, 10.5, 27.0], "elements": "O O O O Si O O Si O O O Si O O Si O O Si O O O O O O O O O O Si O Si O Si O O Si O Si O O O O Si O Si O O Si O O Si Si Si O O Si O O O O O Si Si O Si Si O Si Si Si O O O O O O O O O O O Hf Hf O Hf Hf O O O O O O O O O O O O O Hf O Hf O Hf O O O Hf O O O O Hf O O O O O Hf O Hf O Hf Hf Hf Hf Hf Hf Hf Hf O O O Hf Hf O O Hf O O O Hf O Hf Li Li Li Li O O O Li Li O Li Li", "tags": "101111010100111100110011010010011000100010010101010101110000000101001001112111112221212111222121222222121211122211112212112111112122122222221112111111111111", "positions_angstrom": [[1.238, 2.054, 9.707], [8.316, 8.392, 5.37], [5.306, 7.034, 12.806], [10.336, 2.304, 12.027], [0.317, 3.024, 10.67], [7.783, 7.093, 11.813], [6.318, 6.711, 5.191], [6.041, 3.727, 13.808], [1.421, 1.264, 5.445], [5.257, 1.269, 10.432], [6.534, 1.057, 5.87], [5.37, 5.598, 5.883], [3.497, 2.836, 11.542], [5.277, 9.028, 10.092], [10.125, 0.8, 12.672], [1.396, 4.122, 11.186], [9.181, 1.003, 5.511], [1.27, 0.757, 8.742], [9.397, 10.555, 11.431], [6.674, 4.887, 12.818], [0.269, 9.429, 5.646], [5.67, 9.144, 5.678], [10.296, 8.068, 11.299], [3.317, 7.563, 8.904], [2.613, 5.385, 7.486], [3.097, 8.27, 11.566], [7.86, 4.992, 8.047], [8.038, 2.604, 7.228], [3.618, 8.575, 10.116], [3.978, 0.631, 5.646], [2.709, 4.539, 6.102], [9.278, 6.108, 10.031], [9.929, 9.4, 10.489], [3.137, 3.019, 6.399], [5.168, 0.045, 7.943], [8.206, 8.943, 8.27], [3.234, 10.142, 9.738], [0.126, 0.5, 6.029], [1.202, 4.577, 5.51], [2.591, 0.856, 7.815], [9.229, 2.354, 15.999], [9.595, 8.329, 7.692], [6.825, 8.054, 5.952], [4.168, 5.181, 9.576], [2.78, 1.459, 6.314], [5.706, 2.431, 12.849], [8.992, 4.563, 5.708], [9.382, 6.73, 11.53], [10.44, 6.802, 5.717], [3.237, 5.286, 12.57], [10.389, 5.257, 6.19], [2.516, 3.871, 12.407], [3.793, 6.082, 8.327], [0.991, 10.505, 13.075], [9.599, 3.607, 9.775], [4.607, 1.694, 11.928], [3.939, 5.173, 5.214], [8.042, 10.459, 7.705], [7.034, 8.044, 7.581], [0.086, 0.824, 7.641], [4.993, 6.322, 7.284], [9.786, 8.22, 6.076], [7.77, 4.099, 6.698], [8.412, 9.005, 9.842], [9.235, 4.966, 8.917], [4.818, 0.029, 9.507], [6.305, 4.276, 6.039], [5.329, 0.082, 6.32], [6.814, 6.505, 13.04], [7.97, 1.132, 6.593], [10.423, 5.112, 7.825], [0.666, 9.943, 9.589], [9.511, 5.474, 15.702], [9.423, 3.76, 18.09], [5.401, 7.297, 21.633], [4.22, 7.11, 18.159], [3.994, 3.919, 17.686], [-0.064, 7.913, 15.611], [6.442, 3.584, 17.45], [6.387, 8.412, 16.913], [8.164, 2.045, 19.871], [1.444, 9.042, 21.259], [4.03, 0.294, 20.16], [3.965, 0.389, 12.58], [9.277, 3.795, 20.16], [5.336, 5.496, 17.51], [5.442, 5.54, 19.677], [10.013, 5.937, 12.762], [4.218, 0.125, 17.925], [6.703, 0.918, 16.871], [7.843, 7.291, 21.685], [2.591, 0.293, 21.684], [2.914, 5.544, 19.872], [7.234, 5.872, 16.974], [0.15, 7.295, 21.631], [2.179, 5.524, 15.245], [5.401, 3.793, 21.635], [0.193, 9.041, 19.674], [2.591, 3.793, 21.687], [1.443, 5.543, 21.259], [7.842, 0.292, 21.684], [6.696, 9.042, 21.261], [0.796, 0.352, 16.53], [1.444, 2.041, 21.26], [3.864, 1.857, 15.916], [0.192, 5.544, 19.673], [9.355, 0.226, 18.14], [-0.039, 1.98, 17.455], [1.913, 7.571, 13.696], [2.914, 2.044, 19.871], [8.166, 9.042, 19.87], [8.163, 5.544, 19.869], [0.494, 6.366, 14.533], [8.615, 9.449, 16.129], [9.106, 0.931, 13.858], [9.296, 7.633, 17.998], [7.842, 3.795, 21.687], [5.442, 2.035, 19.677], [2.693, 9.431, 13.188], [0.191, 2.034, 19.675], [2.89, 3.568, 15.672], [4.745, 4.306, 14.614], [6.694, 2.041, 21.261], [4.225, 8.565, 16.827], [3.71, 6.588, 14.15], [0.299, 9.036, 17.392], [8.173, 4.05, 16.538], [8.343, 7.349, 16.142], [4.028, 3.794, 20.164], [5.127, 1.974, 17.468], [2.591, 7.293, 21.685], [5.442, 9.041, 19.677], [1.393, 3.242, 16.906], [9.28, 0.294, 20.158], [6.694, 5.543, 21.262], [2.914, 9.043, 19.87], [0.151, 3.795, 21.629], [4.029, 7.295, 20.16], [5.401, 0.294, 21.633], [0.15, 0.293, 21.631], [7.515, 7.027, 14.358], [7.471, 9.832, 17.684], [2.223, 8.7, 17.149], [9.28, 7.294, 20.158], [4.537, 5.767, 11.33], [2.675, 0.461, 16.683], [9.108, 2.794, 14.101], [7.757, 1.25, 15.242], [7.274, 3.291, 14.75], [2.063, 3.214, 13.793], [4.644, 6.61, 15.886], [0.487, 4.924, 17.842], [9.953, 10.419, 15.142], [3.83, 8.836, 14.757], [6.856, 8.562, 11.038], [3.1, 3.708, 9.826]]}, "run_times": ["melt and quench of 2 cells with the learned potential PET-MAD, 64 runs (156 atoms): 1,979 to 5,468 s each on 4 vCPUs (AMD EPYC, Intel Xeon).", "r²SCAN relaxation, 126 runs (156 atoms): 79 to 797 s each on 16 vCPUs (AMD EPYC, Intel Xeon).", "HSE06 single point, 4 runs (156 atoms): 360 to 636 s each on 16 vCPUs (AMD EPYC, Intel Xeon)."]}